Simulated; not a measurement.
{"formula": "Y2O2(CO3)", "space_group": "Cmcm", "property": "Bader charges", "method": {"name": "r²SCAN, with Bader's analysis of the density", "program": "our DFT code", "known_error": "In our tests on over 100 crystals, our DFT code's and VASP's mean charges of an element differed by 0.01 e in the median, and by about 0.3 e at most, in perchlorates, where our DFT code's match a calculation with all the electrons."}, "notes": ["Sites are numbered by element in the order of the structure's list, and are given only where an element's atoms differ by 0.05 e or more.", "A Bader charge is not an oxidation state: in a salt it's usually smaller, and in an alloy it also counts how the atoms share the space.", "Our own script averages the atoms' charges, and gives any maximum of the density on a bond between two like atoms of a non-metal or metalloid to those atoms.", "The remaining notes are on the crystal's structure and ground state.", "The gap in r²SCAN is typically 20 to 30% too narrow, by our tests."], "caution": "The crystal's structure or ground state is in some doubt; see the notes after the results.", "values": {"mean_charges_e": {"Y": 2.27, "C": 2.38, "O": -1.38}, "charges_of_unlike_sites_e": {"O1": -1.32, "O2": -1.45, "O3": -1.35}, "mean_basin_volumes_Å3": {"Y": 12.4, "C": 3.3, "O": 13.8}}, "structure": {"cell": {"a": 3.766, "b": 6.834, "c": 15.062}, "sites": [["Y", "8f", 0, 0.1654, 0.0933], ["C", "4c", 0, 0.428, 0.25], ["O", "4c", 0, 0.2425, 0.25], ["O", "8f", 0, 0.1633, 0.5576], ["O", "8f", 0, 0.4837, 0.6744]], "relaxed_in": "r²SCAN", "starting_structure": "a calculated one, made by putting other elements into a structure from the Materials Project or the Crystallography Open Database and relaxing it with the learned potential PET-OMat"}, "ground_state": {"method": "r²SCAN", "program": "our DFT code", "energy_above_hull_meV_per_atom": 32, "magnetic_order": "none"}, "notes_on_the_results": {"notes": ["The remaining notes are on the crystal's structure and ground state.", "The crystal lies 32 meV per atom above another structure of this formula, one built by analogy with a form of La₂CO₅, in space group C2/c."]}, "run_times": {"this_property": ["Our DFT code, r²SCAN single point with Bader charges (16 atoms, 216 k-points): 19 s on 4 vCPUs (AMD EPYC)."]}}